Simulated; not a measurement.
{"formula": "MgCdTe2", "space_group": "P-4m2", "property": "infrared spectrum", "method": {"name": "r²SCAN+rVV10, from the harmonic vibrations at Γ and the Born charges, with the response to a field in r²SCAN", "program": "dft", "known_error": "In our tests of r²SCAN on 200 measured infrared and Raman lines of 41 crystals, half of the frequencies were within 1.6% and nine in ten within 7%, soft ones worst, but no intensity was compared with a measurement."}, "notes": ["By symmetry, the optical modes are A1, seen in Raman spectra alone; and 2B2 + 3E, seen in both Raman and infrared spectra.", "Only a few kinds of bond are examined in naming a mode's motion, so it may also stretch others.", "The lines are at their harmonic, transverse frequencies. Stability away from Γ wasn't calculated. Intensities are areas, averaged over directions and for a mole of the formula as it's written. A relative one has the largest as 100, and is null where symmetry forbids the line. Brackets give the direction of the field that is absorbed. Only the main shares of the kinetic energy are given.", "The values leave out spin–orbit coupling.", "The remaining notes are on the crystal's structure and ground state.", "The gap in r²SCAN+rVV10 is typically 20 to 30% too narrow, by our tests.", "With spin–orbit coupling a gap in r²SCAN+rVV10 is usually too narrow, so it needn't be nearer the real one than the gap without."], "values": {"infrared_active_lines": 5, "strongest_line_cm-1": 245, "its_intensity_km_per_mol": 342, "total_intensity_km_per_mol": 755, "highest_polar_longitudinal_frequency_cm-1": 284, "lines": [{"frequency_cm-1": 43, "symmetry": "E (⊥ c)", "relative_intensity": 0, "raman_active": true, "kinetic_energy": "Te 63%, Cd 27%"}, {"frequency_cm-1": 126, "symmetry": "A1", "relative_intensity": null, "raman_active": true, "kinetic_energy": "Te 100%"}, {"frequency_cm-1": 137, "symmetry": "B2 (∥ c)", "relative_intensity": 22, "raman_active": true, "kinetic_energy": "Cd 70%, Te 29%", "motion": "stretches Cd–Te"}, {"frequency_cm-1": 142, "symmetry": "E (⊥ c)", "relative_intensity": 42, "raman_active": true, "kinetic_energy": "Te 55%, Cd 45%", "motion": "stretches Cd–Te"}, {"frequency_cm-1": 245, "symmetry": "E (⊥ c)", "relative_intensity": 100, "raman_active": true, "kinetic_energy": "Mg 83%, Te 17%", "motion": "stretches Mg–Te"}, {"frequency_cm-1": 260, "symmetry": "B2 (∥ c)", "relative_intensity": 56, "raman_active": true, "kinetic_energy": "Mg 94%", "motion": "stretches Mg–Te"}]}, "structure": {"cell": {"a": 4.589, "c": 6.454}, "sites": [["Mg", "1a", 0, 0, 0], ["Cd", "1c", 0.5, 0.5, 0.5], ["Te", "2g", 0, 0.5, 0.2445]], "relaxed_in": "r²SCAN+rVV10", "starting_structure": "a calculated one from the Materials Project"}, "ground_state": {"method": "r²SCAN+rVV10", "program": "dft", "energy_above_hull_meV_per_atom": 3, "magnetic_order": "none"}, "notes_on_the_results": {"notes": ["The Born charges, as means over directions and each element's atoms, are 1.91 for Mg, 2.16 for Cd and −2.04 for Te."]}, "run_times": {"this_property": ["r²SCAN+rVV10 finite-difference Γ-point phonons with their ground state (4 atoms, 108 k-points): 36 s on 4 vCPUs (AMD EPYC).", "r²SCAN DFPT permittivity and Born charges with their ground state (4 atoms, 108 k-points, further k-points of its own for the field's response): 43 s on 4 vCPUs (Intel Xeon 6975P-C).", "Together these used 5.3 vCPU-minutes."]}}